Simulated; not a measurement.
{"reaction": "WF5(NHMe) → WF5 + NHMe", "what": "Loss of NHMe from pentafluoro(methylamido)tungsten as a radical, in the gas", "ligands": {"NHMe": "methylamido"}, "about": "Each species is calculated as one uncharged molecule in vacuum, in its lowest form found, whatever its form in a real solid, liquid or vapour. Molecules are chosen to fill series, and some have never been made.", "series": ["Loss of X from WF5X as a radical, in the gas"], "method": {"program": "The DFT code, in Gaussian basis sets, with all electrons and scalar relativity (X2C).", "structures": "Shapes, conformers and spins were searched with the learned potential OrbMol-v2. The lowest few of each spin were then relaxed in PBE0-D3(BJ), which also gave the harmonic vibrations. That used x2c-TZVPPall on C and H, and the energies' basis on other atoms.", "energies": "Single points on those structures, each with a search for lower electronic states, in x2c-TZVPPall (quadruple zeta from K on) with added diffuse functions, and with no counterpoise correction. Open shells are unrestricted, and so is a singlet where that lowers it. Each species has the spin that is lowest in ωB97M-V, which is the main method. ωB97M(2) is a double hybrid. Its second-order term can fail badly for a partly filled d shell, above all in the first row.", "CCSD(T)": "On restricted Hartree–Fock orbitals, in x2c-TZVPPall, plus MP2's change on going to x2c-QZVPPall with added diffuse functions. Hf to Hg instead have cc-pwCVTZ-PP and cc-pwCVQZ-PP, with core potentials. The valence is correlated, with any shells just under it, and the rest is frozen. It isn't extrapolated to a complete basis.", "thermal_terms": "An ideal gas at 1 bar, of rigid rotors with PBE0-D3(BJ)'s unscaled harmonic vibrations. The entropy of modes under about 100 cm⁻¹ is damped by Grimme's formula. Only one conformer counts, so entropies and free energies of floppy molecules are rough. All the methods share these terms, and the spin–orbit shift.", "charges_and_bond_orders": "Intrinsic charges and spin populations come from the DFT code's own form of intrinsic atomic orbitals, and bond orders are Wiberg–Mayer indices in similar orbitals.", "spin_orbit_coupling": "Its shift is that of self-consistent two-component PBE0, in a triple-zeta basis with spin–orbit core potentials on heavy atoms. A light degenerate radical has its first-order lowering instead, and a free F, Cl or Br atom has its hydride's shift plus that lowering (an atom's from the DFT code's built-in PBE atom)."}, "check_against_measurements": "This reaction counts as unchecked, as the check had too few cases like it. On 30 measured transition metals' bond enthalpies (nearly all to F, Cl or methyl, and none of them to Zr or Hf), ωB97M-V is off by a mean of 18 kJ/mol (4.8%), and passes the marks that were set beforehand.", "check_of_the_search": "Of 139 random reactions that were searched again, with 2.5 times the effort and other random starts, 0 of 263 species and 2 of 32 saddles came out over 4 kJ/mol lower. The largest fall in a barrier was 41 kJ/mol (13%). The reaction enthalpies moved by a mean of 0.1 kJ/mol (0.04%). That leaves out 1 whose repeat hadn't ended.", "products_less_reactants": {"enthalpy_at_298_K_kJ_per_mol": {"ωB97M-V": 303.5, "PBE0-D3(BJ)": 312.6, "r²SCAN-D4": 332.5, "ωB97M(2)": 327.6, "CCSD(T)": 328.3}, "agreement": "The 5 values agree on its sign. They span 29 kJ/mol, or 10% of ωB97M-V's.", "its_parts_kJ_per_mol": {"ωB97M-V electronic energy": 325.4, "spin–orbit shift": -7.7, "PBE0-D3(BJ) zero-point energy": -18.8, "heating to 298 K": 4.5}, "PBE0-D3(BJ)_entropy_at_298_K_J_per_mol_K": 199, "ωB97M-V_Gibbs_energy_at_1_bar_kJ_per_mol": {"298 K": 244, "500 K": 204, "700 K": 164}, "D3(BJ)_dispersion's_part_of_PBE0's_value_kJ_per_mol": 10.4}, "the_broken_bond_in_PBE0-D3(BJ)": {"ligand": "NHMe", "distances_Å": {"W–N": 1.924}, "bond_order": 1.13, "relaxed_force_constant_N_per_m": 421, "ligand's_intrinsic_charge_e": -0.08, "ligand's_Bader_charge_e": -0.27, "electronic_energy_to_part_the_unrelaxed_fragments_kJ_per_mol": 421, "their_relaxation_afterwards_kJ_per_mol": {"the rest": -84, "the ligand": -3}}, "ceilings_on_the_rate": {"method": "A rough ceiling, as no path was searched: the equilibrium constant, times the rate at which the two products would rejoin if every collision of hard spheres 5 Å across did so, and at most kT/h. A barrier to rejoining, a change of spin or the need to line up makes the real rate lower, perhaps by powers of ten. It's the forward rate alone, in the high-pressure limit, so a small molecule at a reactor's pressure can be far slower, and a surface far faster. The rates aren't checked against measurements, and an error of 10 kJ/mol changes one 8-fold at 300 °C. The methods share their entropies, whose error can be tenfold too, and isn't in the spread.", "200 °C": {"log10_of_the_rate_per_s": {"ωB97M-V": -13.2, "PBE0-D3(BJ)": -14.2, "r²SCAN-D4": -16.4, "ωB97M(2)": -15.9, "CCSD(T)": -15.9}, "spread_across_methods_in_powers_of_ten": 3.2, "in_ωB97M-V": {"set_by": "the products' parting", "ΔH_kJ_per_mol": 303, "log10_of_the_prefactor_of_exp(−ΔH/RT)_per_s": 20.2}}, "300 °C": {"log10_of_the_rate_per_s": {"ωB97M-V": -7.4, "PBE0-D3(BJ)": -8.2, "r²SCAN-D4": -10.0, "ωB97M(2)": -9.6, "CCSD(T)": -9.7}, "spread_across_methods_in_powers_of_ten": 2.6, "in_ωB97M-V": {"set_by": "the products' parting", "ΔH_kJ_per_mol": 302, "log10_of_the_prefactor_of_exp(−ΔH/RT)_per_s": 20.1}}, "400 °C": {"log10_of_the_rate_per_s": {"ωB97M-V": -3.3, "PBE0-D3(BJ)": -4.1, "r²SCAN-D4": -5.6, "ωB97M(2)": -5.2, "CCSD(T)": -5.3}, "spread_across_methods_in_powers_of_ten": 2.3, "in_ωB97M-V": {"set_by": "the products' parting", "ΔH_kJ_per_mol": 300, "log10_of_the_prefactor_of_exp(−ΔH/RT)_per_s": 20.0}}}, "species": [{"species": "WF5(NHMe)", "name": "pentafluoro(methylamido)tungsten", "formula": "CH4F5NW", "spin": "singlet", "starts_relaxed": {"by the learned potential": 24, "by DFT, until clearly higher": 1}, "in_PBE0-D3(BJ)": {"bonds_to_the_centre": [{"ligand": "F", "count": 1, "distances_Å": {"W–F": 1.867}, "bond_order": 0.72, "relaxed_force_constant_N_per_m": 435, "ligand's_intrinsic_charge_e": -0.46}, {"ligand": "F", "count": 2, "distances_Å": {"W–F": 1.856}, "bond_order": 0.75, "relaxed_force_constant_N_per_m": 451, "ligand's_intrinsic_charge_e": -0.46}, {"ligand": "F", "count": 2, "distances_Å": {"W–F": 1.839}, "bond_order": 0.81, "relaxed_force_constant_N_per_m": 446, "ligand's_intrinsic_charge_e": -0.43}, {"ligand": "NHMe", "count": 1, "distances_Å": {"W–N": 1.924}, "bond_order": 1.13, "relaxed_force_constant_N_per_m": 421, "ligand's_intrinsic_charge_e": -0.08}], "angles_degrees": {"F–W–F": [84, 88, 90, 93, 102, 167, 169], "F–W–N": [83, 86, 96, 97, 172]}, "centre's_charge_e": {"intrinsic": 2.33, "Bader": 3.39}, "dipole_moment_D": 4.7, "highest_filled_level_eV": -8.71, "orbital_gap_eV": 4.98, "zero_point_energy_kJ_per_mol": 175.2, "entropy_at_298_K_J_per_mol_K": 419, "strongest_harmonic_infrared_bands_[cm⁻¹,km/mol]": [[671, 157], [679, 316], [691, 241], [1158, 59], [3549, 62]], "atoms_Å": "W 0.000 0.000 0.000; F -1.597 -0.384 0.887; F -1.049 -0.081 -1.529; F 0.388 -1.797 -0.056; F 0.676 0.199 1.718; F -0.074 1.833 -0.121; C 2.703 -0.790 -1.332; N 1.694 0.147 -0.901; H 2.354 -1.808 -1.179; H 3.627 -0.646 -0.764; H 2.928 -0.647 -2.392; H 1.961 1.103 -1.108"}}, {"species": "WF5", "name": "tungsten pentafluoride", "formula": "F5W", "spin": "doublet", "⟨S²⟩_in_ωB97M-V": 0.752, "starts_relaxed": {"by the learned potential": 16, "by DFT, until clearly higher": 5}, "in_PBE0-D3(BJ)": {"bonds_to_the_centre": [{"ligand": "F", "count": 2, "distances_Å": {"W–F": 1.826}, "bond_order": 0.88, "relaxed_force_constant_N_per_m": 272, "ligand's_intrinsic_charge_e": -0.42}, {"ligand": "F", "count": 2, "distances_Å": {"W–F": 1.882}, "bond_order": 0.73, "relaxed_force_constant_N_per_m": 450, "ligand's_intrinsic_charge_e": -0.5}, {"ligand": "F", "count": 1, "distances_Å": {"W–F": 1.805}, "bond_order": 0.89, "relaxed_force_constant_N_per_m": 545, "ligand's_intrinsic_charge_e": -0.4}], "angles_degrees": {"F–W–F": [90, 109, 125, 126, 179]}, "centre's_charge_e": {"intrinsic": 2.25, "Bader": 3.08}, "centre's_intrinsic_spin_population": 0.84, "dipole_moment_D": 0.73, "highest_filled_level_eV": -6.92, "orbital_gap_eV": 3.11, "zero_point_energy_kJ_per_mol": 27.9, "entropy_at_298_K_J_per_mol_K": 373, "strongest_harmonic_infrared_bands_[cm⁻¹,km/mol]": [[194, 22], [647, 177], [663, 285], [748, 157], [760, 21]], "atoms_Å": "W 0.000 0.000 0.000; F -0.777 -0.632 -1.526; F -0.736 -1.440 0.963; F 1.660 -0.736 0.181; F 0.746 1.425 -0.978; F -0.762 1.170 1.144"}}, {"species": "NHMe", "name": "methylaminyl radical", "formula": "CH4N", "smiles": "C[NH]", "spin": "doublet", "⟨S²⟩_in_ωB97M-V": 0.754}], "run_times": ["search over shapes, conformers and spins, with the learned potential OrbMol-v2, 3 runs (6 to 12 atoms): 15 to 49 s each on 4 vCPUs (AMD EPYC).", "PBE0-D3(BJ) relaxations and vibrations, in the DFT code (12 atoms): 344 s on 8 vCPUs (AMD EPYC).", "single points in four functionals, with PBE0's charges and bond orders, in the DFT code (12 atoms): 147 s on 8 vCPUs (AMD EPYC).", "PBE0-D3(BJ) relaxations and vibrations, in the DFT code, 2 runs (6 atoms): 23 to 1,628 s each on 4 vCPUs (AMD EPYC).", "single points in four functionals, with PBE0's charges and bond orders, in the DFT code, 2 runs (6 atoms): 20 to 118 s each on 4 vCPUs (AMD EPYC).", "PBE0 single points without and with spin–orbit coupling, in the DFT code, 3 runs (6 to 12 atoms): 8 to 35 s each on 4 vCPUs (AMD EPYC).", "CCSD(T) in a triple-zeta basis, and MP2 in a quadruple-zeta one, in the DFT code, 2 runs (6 to 12 atoms): 285 to 403 s each on 16 vCPUs (AMD EPYC).", "CCSD(T) in a triple-zeta basis, and MP2 in a quadruple-zeta one, in the DFT code (6 atoms): 11 s on 4 vCPUs (AMD EPYC).", "PBE0-D3(BJ) single points of the two unrelaxed fragments, in the DFT code (6 atoms): 15 s on 4 vCPUs (AMD EPYC)."]}